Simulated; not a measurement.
{"property": "adsorption energy", "adsorbate": "SiMe3F", "adsorbate_name": "fluorotrimethylsilane", "adsorbate_formula": "C3H9FSi", "surface": "bare Ru(0001)", "series": ["Adsorption of trimethylsilyl compounds, Me3SiX, on bare Ru(0001), changing the group X", "Adsorption of SiMe3F on the close-packed faces of bare metals, changing the metal", "Adsorption of SiMe3F on the metals, nitrides and oxides that meet in selective deposition, changing the surface", "Adsorption of SiMe3F on Ru(0001), changing how the surface is ended"], "definition": "The energy of the slab with one adsorbate, less those of the relaxed clean slab and the free adsorbate, so that a negative one means binding. It has no zero-point, thermal or spin–orbit term.", "method": "Plane-wave PAW DFT, with a dipole correction and Gaussian smearing of 0.2 eV, extrapolated to none. r²SCAN+rVV10 relaxed the slabs at a cutoff of 570 eV with a shifted 2×2 mesh, and their energies are single points with a shifted 3×3 mesh. rev-vdW-DF2 and vdW-DF2 each relaxed the lowest structure and its references again, with no search of its own (so a looser form may be lower in it) and with the slab scaled to its own lattice, at 510 eV (570 for vdW-DF2). The free adsorbate is in a box, at Γ with 0.01 eV of smearing, relaxed from a conformer that the learned potential OrbMol chose. The DFT code's cutoffs are the middle of a smooth edge, and its single points have its search for lower electronic states. The slab's runs have no spin.", "slab": "The slab was cut from the bulk crystal, with 4 atomic layers. The lowest 2 are held at the bulk's places. Its cell has 64 Ru, and one adsorbate on one side, which is 0.99 per nm².", "search": "The learned potential PET-MAD with D3 and another learned potential proposed poses from 240 starts and 48 further moves. DFT took a few steps in 10 trials, and went on to relax 4. The search was for the whole molecule, and didn't look for its reactions, whose products may lie much lower. Starts were put in contact, so a barrier may lie between the gas and a structure here.", "known_errors": "Against 16 measured energies of NH₃ and small organic molecules on Cu, Ag, Au and Pt, r²SCAN+rVV10 failed our check. It missed them by 0.22 eV on average (31% of their mean), always binding too strongly, and changes between like cases by 0.22 eV (42%). The other methods' errors in the energies were 11% in rev-vdW-DF2, 34% in vdW-DF2 and 55% in RPBE (4 cases). None of those adsorbates had F or Si. Against the RPA on its own structures, on Cu, Ru, Mo and TiN, r²SCAN+rVV10 bound molecules more strongly by 0.42 eV on average (44%, in 38 cases), and atoms and radicals by 0.45 eV (12%, in 17). rev-vdW-DF2 did so by 21% and 13%. In 70 random cases, two searches that were at least as thorough as this one differed by over 0.05 eV in five (by up to 1.2 eV, or about 50%), and in a sixth only one of them found a minimum with the molecule whole. So a lower structure is missed in a few per cent or more. In 25 cases, 1.3 to 2 times the area moved the energy by 0.02 eV on average (1%), and 0.19 at most. On ten metallic faces two more held layers moved CO's and O's energies by 0.06 eV on average (2%), and by 0.13 at most.", "adsorption_energy_eV": {"r²SCAN+rVV10": -0.66, "rev-vdW-DF2": -0.47, "vdW-DF2": -0.42}, "agreement": "The 3 functionals agree on the sign. They span 0.24 eV, or 36% of r²SCAN+rVV10's value.", "lower_product_from_another_start": {"about": "So in r²SCAN+rVV10 the whole adsorbate is at best metastable. The barrier to this wasn't calculated and may be high, and other products may lie lower.", "binding": "It is split into C2H6FSi (bonded to the surface's Ru) and CH3 (bonded to the surface's Ru). Within the adsorbate 1 Si–C bond opened.", "energy_from_the_same_zero_eV": {"r²SCAN+rVV10": -1.03, "rev-vdW-DF2": -0.73, "vdW-DF2": 0.25}}, "log10_of_the_desorption_rate_per_s": {"about": "Only an estimate, which takes the binding energy for the barrier. Its prefactor of 1e16 per second is assumed, and could be off by two or three powers of ten. Each 0.1 eV of error in the energy is about another, and r²SCAN+rVV10 mostly binds too strongly, so the true rate is probably higher, and may lie outside the range. A reaction may come first.", "150 °C": {"r²SCAN+rVV10": 8, "range_over_the_functionals": [8, 11]}, "300 °C": {"r²SCAN+rVV10": 10, "range_over_the_functionals": [10, 12]}}, "in_r²SCAN+rVV10": {"geometry": {"about": "A bond here is a distance within 0.4 Å of the sum of two covalent radii, or 0.3 Å with H.", "binding": "Its F is bonded to 1 Ru of the surface.", "bonds_to_the_surface": {"adsorbate F (which had bonds to 1 Si) to surface Ru": {"ang": [2.36], "bond_index_ICOBI": [0.09]}}, "height_of_its_lowest_F_over_the_outermost_Ru_ang": 2.38, "its_most_changed_bonds_free_and_adsorbed_ang": {"Si–F": [[1.61, 1.646]]}, "largest_move_in_the_slab_but_for_H_ang": {"Ru": 0.03}, "shortest_distance_to_its_periodic_images_ang": 5.92}, "parts_of_the_energy_eV": {"straining_the_slab": 0.02, "straining_the_adsorbate": 0.03, "between_its_periodic_images_without_the_slab": 0.0, "joining_the_two_in_those_shapes": -0.71}, "rVV10's_term_within_the_whole_eV": -0.41, "bader_charges_e": {"net_on_the_adsorbate's_atoms": -0.05, "at_its_closest_bonds_before_and_after": {"adsorbate F (which had bonds to 1 Si)": [-0.88, -0.89], "surface Ru": [-0.06, 0.09]}}, "dipole_of_the_free_adsorbate_debye": 1.78, "work_function_clean_and_covered_eV": [5.15, 4.1], "d_band_centre_of_the_clean_site_from_the_fermi_level_eV": {"Ru": -1.59}, "other_relaxed_structures": [{"binding": "Its H is near enough to the surface's Ru for a long or partial bond.", "closest_bonds": ["adsorbate H (which had bonds to 1 C) to surface Ru, 2.22 Å"], "energy_from_the_same_zero_eV": -0.52}], "structure": {"about": "In Å, from the slab's nearest atom, with z along the outward normal.", "cell_ang": [[10.788, 0.0, 0.0], [-5.394, 9.343, 0.0], [0.0, 0.0, 27.0]], "adsorbate": ["Si -0.79 0.46 3.65", "C -2.44 -0.37 3.53", "H -3.02 0.01 2.68", "H -3.03 -0.17 4.43", "H -2.34 -1.45 3.42", "C 0.20 -0.11 5.11", "H 0.31 -1.19 5.11", "H 1.20 0.34 5.10", "H -0.29 0.18 6.05", "C -0.90 2.30 3.53", "H 0.08 2.76 3.41", "H -1.36 2.72 4.43", "H -1.52 2.62 2.68", "F 0.09 -0.06 2.36"], "nearest_atoms_of_the_slab": ["Ru 0.00 0.00 0.00", "Ru -1.36 2.35 -0.02", "Ru -2.72 0.00 -0.02", "Ru 1.35 -2.35 -0.03", "Ru 2.71 0.01 -0.03", "Ru -2.70 4.68 -0.03", "Ru -5.40 0.00 -0.03", "Ru -1.36 -2.35 -0.03", "Ru 1.36 2.35 -0.03", "Ru -4.05 2.34 -0.03", "Ru 0.00 4.67 -0.02", "Ru -4.05 -2.33 -0.02"]}}, "as_the_other_functionals_relaxed_it": {"rev-vdW-DF2": {"lattice_longer_by_percent": 0.5, "bond_from_its_F_to_Ru_ang": 2.43}, "vdW-DF2": {"lattice_longer_by_percent": 3.6, "binding": "Its F is near enough to the surface's Ru for a long or partial bond.", "distance_from_its_F_to_Ru_ang": 2.58}}, "orbital_levels_from_the_vacuum_eV": {"about": "An empty level within 1.2 eV of the vacuum is left out.", "r²SCAN+rVV10": {"free_adsorbate": {"highest_filled": -7.49}}}, "runs_below": "They are those on the slab with its adsorbate, and any that ran out of memory. The references' had like inputs, and are left out with their warnings. The first steps were stopped after six on purpose, which the DFT code can call a failure.", "run_times": ["relaxations with a learned potential, and not DFT (78 atoms): 21 s on one shared H100.", "search for poses with the learned potential PET-MAD-S 1.6.0 and D3 (78 atoms): 666 s on 16 vCPUs (Intel Xeon).", "r²SCAN+rVV10 first steps from several poses in the DFT code, 3 runs (78 atoms): 418 to 969 s each on 8 vCPUs (AMD EPYC).", "r²SCAN+rVV10 relaxation, 4 runs (78 atoms): 100 to 338 s each on 8 vCPUs (AMD EPYC).", "r²SCAN+rVV10 single point, 3 runs (78 atoms): 346 to 510 s each on 8 vCPUs (AMD EPYC).", "rev-vdW-DF2 relaxation, 2 runs (78 atoms): 137 to 185 s each on 8 vCPUs (AMD EPYC).", "rev-vdW-DF2 single point, 2 runs (78 atoms): 95 to 99 s each on 8 vCPUs (AMD EPYC).", "vdW-DF2 relaxation, 2 runs (78 atoms): 470 to 533 s each on 8 vCPUs (AMD EPYC).", "vdW-DF2 single point, 2 runs (78 atoms): 87 to 129 s each on 8 vCPUs (AMD EPYC)."]}